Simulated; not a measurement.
{"material": "amorphous Zr₆₂Ti₂₇Y₁₁ oxide", "family": "amorphous high-κ oxides", "design": {"base": "Zr", "second": "Y", "second_percent": 11, "third": "Ti", "third_percent": 27, "fourth": null, "fourth_percent": 0, "nitrogen": 0}, "nominal_atomic_percent": {"O": 66.04, "Ti": 9.17, "Y": 3.74, "Zr": 21.05}, "method": "One cell of this glass, which learned potentials quenched from the melt and DFT then relaxed. One cell's values scatter about the glass's. Springs kept the hot anions from pairing. So fast a quench leaves more disorder than a real glass has, and the composition may really crystallise or unmix. VASP then calculated the cells in r²SCAN+rVV10 at one k-point, without spin. A cell counts as relaxed if no force is over 0.15 eV/Å. A learned potential proposes how the ions follow a strain or a field, and directions in which it slides are pinned. That can leave one cell's modulus a fifth too high. The moduli are Voigt's averages, an upper bound. Neighbours are counted within 1.32 times the cation's usual distance to its three nearest anions, and their means are over the cations. The mean bond length averages each kind of bond's median. The formation energy is from the elements' crystals and molecules, whose runs had their own cutoff and k-meshes, with no correction. The electrons' responses are plain r²SCAN's. The spectrum is of independent electrons on a finer mesh, with the empty bands raised by HSE06's shift. Tauc's line is fitted where α is 30,000 to 200,000 per cm, and no gap is given where it ends well below the cells' lowest transitions. The index is at 633 nm, from ε∞ in a finite field, with that spectrum's dispersion.", "check_against_measurements": {"summary": "Against measurements on dense films and bulk glasses of oxides and oxynitrides, this method's mean error, and its root-mean-square error in a change, were: density 1% low and 5% (45 cases); Young's modulus 18% low and 21% (29 cases); index 1% high and 3% (34 cases); dielectric constant κ 3% low and 37% (76 cases); Tauc gap 13% low and 23% (31 cases, and 1 with no value). Over amorphous materials of all sorts, they were 1% high and 2% for 50 bond lengths, and 1% high and 13% for 53 coordination numbers. No formation energy or thermal conductivity was compared.", "properties": {"density": {"bar": "met", "least_change_taken_as_resolved": "12%"}, "Young's modulus": {"bar": "missed, with an error in a change of 21% (23% among films), against a bar of 11% and 64% for predicting no change", "least_change_taken_as_resolved": "26%"}, "refractive index": {"bar": "missed, with an error in a change of 4.1% among films, against a bar of 3.5% and 19% for predicting no change", "least_change_taken_as_resolved": "7%"}, "dielectric constant κ": {"bar": "missed, with an error in a change of 37% (45% among films), against a bar of 15% and 90% for predicting no change", "least_change_taken_as_resolved": "57%"}, "Tauc gap": {"bar": "missed, with an error in a change of 23%, against a bar of 9% and 39% for predicting no change", "least_change_taken_as_resolved": "26%"}, "mean bond length": {"bar": "missed, with an error in a change of 2.7% among films, against a bar of 2% and 22% for predicting no change", "least_change_taken_as_resolved": "4%"}, "mean coordination number": {"bar": "missed, with an error in a change of 13% (15% among films), against a bar of 10% and 69% for predicting no change", "least_change_taken_as_resolved": "17%"}}}, "known_limit": "In the comparison with measurements, five of nine films with much La or Zr had a calculated κ of 1.6 to 1.8 times the measured one, though two of LaLuO₃ had a third too little. So a rise in κ that comes from adding either may not be real.", "atoms_in_the_cell": {"O": 66, "Ti": 9, "Y": 4, "Zr": 21}, "density_g_per_cm3": 5.187, "youngs_modulus_gpa": 151.089, "mean_coordination": 6.382, "mean_bond_length_angstrom": 2.106, "formation_energy_ev_per_atom": -3.614, "static_dielectric_constant": 23.933, "refractive_index": 2.242, "tauc_gap_ev": 4.283, "bulk_modulus_gpa": 139.788, "shear_modulus_gpa": 57.237, "electronic_dielectric_constant": 4.822, "hse06_gap_between_levels_at_gamma_ev": 4.067, "failures": [], "structure_from_the_learned_potential": {"cubic_cell_side_angstrom": 10.64, "positions_angstrom": {"O": [[10.392, 6.824, 2.232], [5.084, 9.356, 2.403], [1.464, 5.177, 8.588], [6.765, 3.431, 8.764], [6.289, 2.219, 2.228], [2.29, 9.711, 0.763], [4.212, 1.564, 0.268], [4.194, 1.216, 2.952], [9.96, 2.893, 3.587], [2.195, 3.626, 10.632], [3.601, 2.21, 5.256], [9.401, 0.73, 6.576], [8.634, 0.874, 4.23], [4.741, 7.578, 4.537], [10.521, 4.283, 1.281], [4.729, 4.114, 3.349], [1.182, 6.877, 4.519], [7.886, 6.188, 2.12], [8.599, 5.303, 7.534], [6.785, 6.217, 4.981], [9.595, 4.064, 9.482], [9.907, 8.475, 4.321], [2.262, 6.996, 0.167], [6.667, 7.128, 7.811], [3.716, 5.629, 5.643], [1.217, 0.961, 10.172], [7.985, 3.525, 0.865], [0.818, 9.635, 6.484], [0.649, 2.718, 8.139], [6.021, 0.321, 4.751], [7.093, 8.751, 4.435], [1.756, 1.708, 2.259], [2.602, 7.75, 2.628], [4.822, 4.52, 0.036], [10.317, 9.418, 0.962], [7.823, 8.824, 9.669], [6.884, 1.15, 9.957], [4.67, 8.318, 6.927], [9.944, 1.427, 1.205], [5.917, 4.984, 6.907], [7.596, 5.907, 10.014], [4.886, 7.122, 10.024], [8.911, 8.487, 6.659], [4.783, 9.727, 10.593], [1.348, 4.425, 6.199], [1.08, 1.658, 5.377], [2.382, 9.106, 8.935], [10.558, 6.612, 7.274], [3.459, 9.942, 4.954], [10.234, 9.548, 9.005], [6.875, 10.568, 7.368], [2.104, 7.619, 6.673], [4.783, 6.473, 2.046], [9.216, 5.653, 4.749], [7.658, 0.122, 1.588], [1.133, 10.041, 3.183], [7.355, 3.52, 3.955], [3.854, 5.767, 8.14], [10.087, 6.979, 9.955], [2.207, 0.752, 7.676], [4.471, 0.054, 8.16], [9.458, 3.4, 6.278], [6.46, 2.545, 6.181], [2.279, 4.734, 2.791], [4.044, 2.73, 8.027], [9.338, 1.438, 9.366]], "Ti": [[5.327, 6.664, 6.172], [7.985, 2.735, 9.85], [5.229, 9.312, 4.202], [9.917, 1.981, 5.193], [0.14, 7.988, 6.017], [10.37, 4.541, 7.631], [2.342, 5.874, 6.975], [0.805, 8.031, 3.135], [0.884, 0.232, 1.512]], "Y": [[0.267, 4.866, 3.486], [5.807, 8.958, 8.754], [6.247, 4.746, 1.887], [3.433, 3.084, 1.734]], "Zr": [[7.873, 10.198, 5.716], [2.964, 9.448, 6.937], [5.951, 5.459, 8.968], [9.244, 5.658, 0.604], [8.733, 10.369, 10.498], [2.443, 2.684, 6.882], [5.805, 1.701, 7.898], [5.528, 2.357, 4.3], [8.708, 7.27, 8.318], [0.909, 8.447, 10.192], [5.598, 0.479, 1.349], [8.309, 7.146, 3.861], [0.169, 0.538, 7.962], [8.379, 2.002, 2.535], [2.482, 0.824, 4.049], [3.5, 6.08, 3.597], [7.619, 4.488, 5.825], [0.359, 2.87, 10.444], [3.153, 0.316, 9.748], [3.02, 5.369, 9.947], [3.992, 8.047, 0.997]]}}, "structure_relaxed_by_dft": {"cubic_cell_side_angstrom": 10.636, "positions_angstrom": {"O": [[10.413, 6.82, 2.194], [5.073, 9.355, 2.422], [1.469, 5.182, 8.565], [6.788, 3.427, 8.743], [6.281, 2.234, 2.226], [2.284, 9.706, 0.756], [4.205, 1.557, 0.267], [4.188, 1.23, 2.951], [9.964, 2.88, 3.589], [2.197, 3.641, 10.618], [3.592, 2.218, 5.254], [9.389, 0.745, 6.59], [8.649, 0.859, 4.228], [4.743, 7.558, 4.527], [10.507, 4.266, 1.301], [4.731, 4.13, 3.349], [1.171, 6.855, 4.507], [7.895, 6.184, 2.137], [8.594, 5.306, 7.545], [6.775, 6.193, 4.975], [9.606, 4.076, 9.491], [9.904, 8.454, 4.307], [2.26, 6.993, 0.16], [6.67, 7.123, 7.8], [3.717, 5.609, 5.633], [1.201, 0.951, 10.162], [7.99, 3.525, 0.874], [0.815, 9.64, 6.482], [0.646, 2.722, 8.139], [6.02, 0.323, 4.747], [7.076, 8.739, 4.473], [1.749, 1.713, 2.248], [2.6, 7.739, 2.631], [4.834, 4.506, 0.024], [10.304, 9.425, 0.952], [7.806, 8.816, 9.664], [6.878, 1.161, 9.973], [4.676, 8.316, 6.895], [9.935, 1.421, 1.203], [5.919, 4.978, 6.91], [7.581, 5.897, 10.033], [4.851, 7.1, 10.006], [8.906, 8.494, 6.642], [4.786, 9.717, 10.596], [1.332, 4.43, 6.189], [1.076, 1.65, 5.388], [2.37, 9.099, 8.918], [10.551, 6.627, 7.26], [3.45, 9.949, 4.948], [10.211, 9.538, 8.998], [6.869, 10.565, 7.388], [2.114, 7.623, 6.627], [4.787, 6.475, 2.035], [9.209, 5.65, 4.757], [7.652, 0.116, 1.595], [1.128, 10.04, 3.172], [7.369, 3.492, 3.965], [3.856, 5.77, 8.109], [10.079, 6.974, 9.938], [2.215, 0.765, 7.673], [4.467, 0.042, 8.153], [9.468, 3.407, 6.281], [6.459, 2.539, 6.191], [2.276, 4.724, 2.775], [4.044, 2.728, 8.047], [9.32, 1.439, 9.351]], "Ti": [[5.34, 6.65, 6.175], [7.993, 2.748, 9.851], [5.211, 9.299, 4.223], [9.915, 1.977, 5.197], [0.15, 7.985, 6.003], [10.364, 4.543, 7.636], [2.348, 5.876, 6.947], [0.806, 8.021, 3.119], [0.874, 0.231, 1.5]], "Y": [[0.271, 4.858, 3.49], [5.787, 8.934, 8.755], [6.249, 4.756, 1.878], [3.442, 3.092, 1.713]], "Zr": [[7.866, 10.21, 5.723], [2.962, 9.452, 6.934], [5.96, 5.445, 8.966], [9.244, 5.659, 0.609], [8.712, 10.371, 10.485], [2.447, 2.694, 6.894], [5.813, 1.691, 7.924], [5.517, 2.356, 4.307], [8.707, 7.299, 8.313], [0.9, 8.436, 10.187], [5.594, 0.48, 1.36], [8.29, 7.146, 3.877], [0.171, 0.541, 7.968], [8.374, 2.002, 2.543], [2.468, 0.835, 4.036], [3.514, 6.055, 3.593], [7.631, 4.473, 5.828], [0.371, 2.873, 10.457], [3.148, 0.312, 9.747], [3.033, 5.38, 9.922], [3.982, 8.046, 1.004]]}}, "run_times": ["melt and quench on the learned potential PET-MAD-S 1.6 (with VASP's single points, to correct its pressure), 6 runs (98 to 100 atoms): 4,254 to 9,367 s each on 4 vCPUs (AMD EPYC, Intel Xeon).", "r²SCAN+rVV10 relaxation in VASP, 6 runs (98 to 100 atoms): 453 to 1,515 s each on 16 vCPUs (AMD EPYC, Intel Xeon).", "r²SCAN response to a field in VASP, 4 runs (100 atoms): 1,196 to 1,930 s each on 16 vCPUs (AMD EPYC, Intel Xeon).", "r²SCAN+rVV10 force constants in VASP, 4 runs (100 atoms): 714 to 1,115 s each on 16 vCPUs (AMD EPYC).", "r²SCAN+rVV10 elastic constants in VASP, 6 runs (98 to 100 atoms): 1,042 to 1,520 s each on 16 vCPUs (AMD EPYC, Intel Xeon).", "HSE06 levels in VASP, 4 runs (100 atoms): 287 to 367 s each on 16 vCPUs (AMD EPYC).", "r²SCAN optical spectrum in VASP, 4 runs (100 atoms): 809 to 1,077 s each on 16 vCPUs (AMD EPYC, Intel Xeon)."]}